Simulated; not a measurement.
{"formula": "Mg4Ni", "space_group": "I4/m", "property": "Bader charges", "method": {"name": "r²SCAN, with Bader's analysis of the density", "program": "our DFT code", "known_error": "In our tests on over 100 crystals, our DFT code's and VASP's mean charges of an element differed by 0.01 e in the median, and by about 0.3 e at most, in perchlorates, where our DFT code's match a calculation with all the electrons."}, "notes": ["A Bader charge is not an oxidation state: in a salt it's usually smaller, and in an alloy it also counts how the atoms share the space.", "Our own script averages the atoms' charges, and gives any maximum of the density on a bond between two like atoms of a non-metal or metalloid to those atoms.", "Electrons between the atoms, as in an electride, count as an atom's unless the density has a maximum there."], "structure": {"cell": {"a": 7.66, "c": 3.168}, "sites": [["Mg", "8h", 0.2334, 0.4237, 0], ["Ni", "2a", 0, 0, 0]], "relaxed_in": "r²SCAN", "starting_structure": "a calculated one from the Alexandria database"}, "values": {"mean_charges_e": {"Mg": 1.13, "Ni": -4.53}, "mean_basin_volumes_Å3": {"Mg": 10.5, "Ni": 51.1}}, "ground_state": {"method": "r²SCAN", "program": "our DFT code", "energy_above_hull_meV_per_atom": 21, "magnetic_order": "none"}, "run_times": {"this_property": ["Our DFT code, r²SCAN single point with Bader charges (5 atoms, 1,029 k-points): 21 s on 4 vCPUs (AMD EPYC)."]}}